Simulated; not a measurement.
{"formula": "La3Sn4Bi", "space_group": "I4/mcm", "property": "Mössbauer parameters", "of": {"nucleus": "119Sn"}, "method": {"name": "r²SCAN", "program": "dft", "known_error": "In our tests its isomer shifts missed 27 measured ones by 0.12 mm/s on average, and its splittings were typically a quarter off, and too large for tin(II)."}, "notes": ["The parameters are for atoms at rest. Velocities are for the γ ray of 23.87 keV. The splitting has the sign of eQVzz, for the excited level's tabulated quadrupole moment Q of −132 mb (Stone, IAEA, INDC(NDS)-0833, 2021).", "The isomer shift is against CaSnO₃ or SnO₂, from the density at the nucleus by a straight line that is fitted to the measured shifts of 27 sites. How well it ranks similar crystals hasn't been tested.", "Spin–orbit coupling is left out, which can move the gradients at and beside Sn and Bi. In our tests it moved some heavy elements' by next to nothing, and Bi's in Bi₂Se₃ by over half."], "structure": {"cell": {"a": 8.779, "c": 12.663}, "sites": [["La", "4a", 0, 0, 0.25], ["La", "8h", 0.1614, 0.6614, 0], ["Sn", "16l", 0.1381, 0.6381, 0.3191], ["Bi", "4c", 0, 0, 0]], "relaxed_in": "r²SCAN", "starting_structure": "a guess, made by putting other elements into another crystal's structure, and relaxing or resizing it with learned potentials"}, "values": {"sites": {"Sn": {"isomer_shift_mm_per_s": 2.2, "quadrupole_splitting_mm_per_s": -0.52, "Vzz_1e21_V_per_m2": 5.87, "asymmetry": 0.62, "Vzz_axis": "at 46° to its shortest bond (to Sn)"}}}, "ground_state": {"method": "r²SCAN", "program": "dft", "energy_above_hull_meV_per_atom": 27, "magnetic_order": "none"}, "notes_on_the_results": {"notes": ["By Löwdin's projections, Sn's valence shell holds 1.46 s and 2.71 p electrons, of which the p orbital along the axis of Vzz holds 0.84 electrons, and the two across it 0.94 each on average. These counts move charge from anions to cations, so they compare only between sites with like neighbours, and to about 0.03 electron. In our tests an imbalance of under 0.2 electron followed the gradient poorly. In a few test crystals an s electron was worth about +3.6 mm/s of shift, and a p electron −0.4."]}, "run_times": {"this_property": ["r²SCAN single point with electric field gradients, 2 runs (16 atoms): 10 s (200 k-points) and 16 s (400 k-points) on 16 vCPUs (AMD EPYC).", "r²SCAN single point (16 atoms, 200 k-points): 21 s on 16 vCPUs (AMD EPYC).", "Together these used 13 vCPU-minutes."]}}